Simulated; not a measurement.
{"material": "amorphous Si₁O₀.₈N₀.₈ on GaN", "family": "amorphous insulators on GaN and silicon carbide", "design": {"channel": "GaN", "host": "Si", "guest": "Si", "share": 0.3, "nitrogen": 0.5}, "what": "one periodic stack of amorphous Si₁O₀.₈N₀.₈ and GaN(0001), with two interfaces", "formula": "Ga120H18N164O45Si51", "method": "Quenched from the melt with the learned potential PET-MAD, and partly relaxed in r²SCAN with the channel's inner planes held. The barriers use this stack's line-up, HSE06 edges for the channel, and dielectric-dependent PBE0 edges for the vibrating glass. The channel is two mirrored halves, whose backs are capped with hydrogen and face each other across a gap.", "check_against_measurements": {"summary": "Barriers for holes were compared with 18 photoemission values from three groups, mostly of simple oxides on GaN. A change of insulator within one group's values was 0.63 eV off, against 1.03 eV for predicting no change, but among the metal oxides alone it was hardly better than predicting no change. Barriers for electrons failed the same check (1.6 eV off, no better than no change), and oxynitrides, the interface's own dipole and the other properties are unchecked.", "properties": {"barrier for holes": {"bar": "missed, with an error in a change of 0.63 eV, where 0.5 was allowed and predicting no change gives 1.03", "least_change_taken_as_resolved": "0.65 eV"}}, "failed": {"barrier for electrons": "an error in a change of 1.63 eV, against a bar of 0.50 and 1.60 for predicting no change"}}, "known_limit": "Against 12 measured cases on GaN and SiC, ten of this method's conduction edges were within about 0.8 eV, as often high as low. MgO's was about 3 eV too low, and that of an oxide of Al and Ti 1.5 eV too high. So a change in the barrier for electrons between insulators was no better than predicting none.", "caveats": ["By our own rule, a cell is partly crystallised if its cations' strongest Bragg peak is over half a perfect crystal's. Glassy ones have 0.15 to 0.4 of it, and some lie between.", "The hybrid's gaps of these glasses can miss those of real films by about 2 eV either way. Silica's is 9.9 eV against a measured 8.9 (Afanas'ev and Stesmans, 2000), and MgO's barriers on GaN are 2.3 eV for holes and 0.1 for electrons, against a measured 1.2 and 2.8 (Supardan and colleagues, 2019)."], "against_photoemission": "This very pair wasn't compared. In the check's SiO₂ on GaN, the barrier for holes is within 0.1 eV of the median of 2 series of measurements (whose values span 1.2 eV). In the check's Si₃N₄ on GaN, the barrier for holes is 0.53 eV above one group's measured value. Nitrogen moves the valence edge, and this design may miss by another amount.", "quench_ps": 13.8, "partly_crystallised": false, "strongest_bragg_peak_of_the_cations": 0.274, "barriers_ev": {"electrons": 3.339, "holes": -0.065}, "r2scan_gap_at_one_k_point_ev": 0.705, "largest_force_left_ev_angstrom": 0.119, "structure_from_learned_potential": {"lattice_angstrom": [[9.567, 5.524, 0.0], [-9.567, 5.524, 0.0], [0.0, 0.0, 47.177]], "sites_fractional": [["Ga", 0.0028, 0.4987, 0.5962], ["Ga", 0.1787, 0.8344, 0.5972], ["Ga", 0.0162, 0.0024, 0.5973], ["Ga", 0.1677, 0.3354, 0.5917], ["Ga", 0.3367, 0.6713, 0.5912], ["Ga", 0.3435, 0.1663, 0.5949], ["Ga", 0.5004, 0.494, 0.5925], ["Ga", 0.663, 0.8259, 0.5959], ["Ga", 0.5121, 0.0047, 0.5916], ["Ga", 0.6737, 0.3387, 0.5929], ["Ga", 0.8428, 0.6702, 0.5938], ["Ga", 0.8349, 0.1643, 0.596], ["N", 0.1644, 0.6647, 0.5809], ["N", 0.3408, 0.9997, 0.5803], ["N", 0.1754, 0.1711, 0.5817], ["N", 0.3373, 0.5014, 0.5806], ["N", 0.5088, 0.8371, 0.5787], ["N", 0.5035, 0.3321, 0.5795], ["N", 0.6702, 0.6625, 0.5822], ["N", 0.839, 0.9948, 0.5844], ["N", 0.6754, 0.1723, 0.5804], ["N", 0.8418, 0.5046, 0.5804], ["N", 0.0106, 0.8358, 0.5821], ["N", 0.9999, 0.3311, 0.581], ["Ga", 0.1649, 0.6667, 0.5398], ["Ga", 0.3335, 0.9995, 0.5394], ["Ga", 0.1677, 0.1664, 0.5399], ["Ga", 0.3339, 0.5002, 0.5388], ["Ga", 0.5017, 0.8342, 0.5384], ["Ga", 0.4999, 0.3323, 0.5388], ["Ga", 0.6675, 0.6666, 0.5398], ["Ga", 0.8344, 0.9991, 0.5411], ["Ga", 0.6681, 0.1676, 0.5391], ["Ga", 0.835, 0.5009, 0.5394], ["Ga", 0.0023, 0.8342, 0.5403], ["Ga", 0.999, 0.3334, 0.5395], ["N", 0.0, 0.5, 0.5261], ["N", 0.1667, 0.8333, 0.5261], ["N", 0.0, 0.0, 0.5261], ["N", 0.1667, 0.3333, 0.5261], ["N", 0.3333, 0.6667, 0.5261], ["N", 0.3333, 0.1667, 0.5261], ["N", 0.5, 0.5, 0.5261], ["N", 0.6667, 0.8333, 0.5261], ["N", 0.5, 0.0, 0.5261], ["N", 0.6667, 0.3333, 0.5261], ["N", 0.8333, 0.6667, 0.5261], ["N", 0.8333, 0.1667, 0.5261], ["Ga", 0.0, 0.5, 0.4846], ["Ga", 0.1667, 0.8333, 0.4846], ["Ga", 0.0, 0.0, 0.4846], ["Ga", 0.1667, 0.3333, 0.4846], ["Ga", 0.3333, 0.6667, 0.4846], ["Ga", 0.3333, 0.1667, 0.4846], ["Ga", 0.5, 0.5, 0.4846], ["Ga", 0.6667, 0.8333, 0.4846], ["Ga", 0.5, 0.0, 0.4846], ["Ga", 0.6667, 0.3333, 0.4846], ["Ga", 0.8333, 0.6667, 0.4846], ["Ga", 0.8333, 0.1667, 0.4846], ["N", 0.1667, 0.6667, 0.4711], ["N", 0.3333, 1.0, 0.4711], ["N", 0.1667, 0.1667, 0.4711], ["N", 0.3333, 0.5, 0.4711], ["N", 0.5, 0.8333, 0.4711], ["N", 0.5, 0.3333, 0.4711], ["N", 0.6667, 0.6667, 0.4711], ["N", 0.8333, 1.0, 0.4711], ["N", 0.6667, 0.1667, 0.4711], ["N", 0.8333, 0.5, 0.4711], ["N", 0.0, 0.8333, 0.4711], ["N", 1.0, 0.3333, 0.4711], ["Ga", 0.1667, 0.6667, 0.4296], ["Ga", 0.3333, 1.0, 0.4296], ["Ga", 0.1667, 0.1667, 0.4296], ["Ga", 0.3333, 0.5, 0.4296], ["Ga", 0.5, 0.8333, 0.4296], ["Ga", 0.5, 0.3333, 0.4296], ["Ga", 0.6667, 0.6667, 0.4296], ["Ga", 0.8333, 1.0, 0.4296], ["Ga", 0.6667, 0.1667, 0.4296], ["Ga", 0.8333, 0.5, 0.4296], ["Ga", 0.0, 0.8333, 0.4296], ["Ga", 1.0, 0.3333, 0.4296], ["N", 0.0, 0.5, 0.416], ["N", 0.1667, 0.8333, 0.416], ["N", 0.0, 0.0, 0.416], ["N", 0.1667, 0.3333, 0.416], ["N", 0.3333, 0.6667, 0.416], ["N", 0.3333, 0.1667, 0.416], ["N", 0.5, 0.5, 0.416], ["N", 0.6667, 0.8333, 0.416], ["N", 0.5, 0.0, 0.416], ["N", 0.6667, 0.3333, 0.416], ["N", 0.8333, 0.6667, 0.416], ["N", 0.8333, 0.1667, 0.416], ["Ga", 0.0, 0.5, 0.3745], ["Ga", 0.1667, 0.8333, 0.3745], ["Ga", 0.0, 0.0, 0.3745], ["Ga", 0.1667, 0.3333, 0.3745], ["Ga", 0.3333, 0.6667, 0.3745], ["Ga", 0.3333, 0.1667, 0.3745], ["Ga", 0.5, 0.5, 0.3745], ["Ga", 0.6667, 0.8333, 0.3745], ["Ga", 0.5, 0.0, 0.3745], ["Ga", 0.6667, 0.3333, 0.3745], ["Ga", 0.8333, 0.6667, 0.3745], ["Ga", 0.8333, 0.1667, 0.3745], ["N", 0.1667, 0.6667, 0.361], ["N", 0.3333, 1.0, 0.361], ["N", 0.1667, 0.1667, 0.361], ["N", 0.3333, 0.5, 0.361], ["N", 0.5, 0.8333, 0.361], ["N", 0.5, 0.3333, 0.361], ["N", 0.6667, 0.6667, 0.361], ["N", 0.8333, 1.0, 0.361], ["N", 0.6667, 0.1667, 0.361], ["N", 0.8333, 0.5, 0.361], ["N", 0.0, 0.8333, 0.361], ["N", 1.0, 0.3333, 0.361], ["H", 0.3333, 1.0, 0.3393], ["H", 0.1667, 0.1667, 0.3393], ["H", 0.3333, 0.5, 0.3393], ["H", 0.5, 0.8333, 0.3393], ["H", 0.6667, 0.6667, 0.3393], ["H", 0.6667, 0.1667, 0.3393], ["H", 0.8333, 0.5, 0.3393], ["H", 0.0, 0.8333, 0.3393], ["H", 1.0, 0.3333, 0.3393], ["Ga", 0.9896, 0.4968, 0.9991], ["Ga", 0.1617, 0.8332, 0.0056], ["Ga", 0.9932, 0.0067, 0.9936], ["Ga", 0.1563, 0.3337, 0.0015], ["Ga", 0.3321, 0.6585, 0.9959], ["Ga", 0.331, 0.1782, 0.0007], ["Ga", 0.4898, 0.4967, 0.0039], ["Ga", 0.657, 0.8346, 0.9966], ["Ga", 0.4967, 0.0022, 0.0017], ["Ga", 0.6672, 0.3369, 0.0044], ["Ga", 0.822, 0.6644, 0.0013], ["Ga", 0.8255, 0.1667, 0.0011], ["N", 0.1646, 0.665, 0.0105], ["N", 0.3273, 0.0033, 0.0133], ["N", 0.1589, 0.1643, 0.0126], ["N", 0.3219, 0.5, 0.016], ["N", 0.4899, 0.8302, 0.0126], ["N", 0.4997, 0.3322, 0.016], ["N", 0.6569, 0.67, 0.0132], ["N", 0.8276, 0.9956, 0.0123], ["N", 0.6631, 0.1685, 0.0159], ["N", 0.831, 0.5039, 0.0157], ["N", 0.9942, 0.8376, 0.0105], ["N", 0.9904, 0.3343, 0.0147], ["Ga", 0.1675, 0.6643, 0.0545], ["Ga", 0.3344, 0.0019, 0.0556], ["Ga", 0.1649, 0.1657, 0.0544], ["Ga", 0.3312, 0.5003, 0.056], ["Ga", 0.4988, 0.8316, 0.0541], ["Ga", 0.4999, 0.3328, 0.0565], ["Ga", 0.665, 0.6681, 0.0549], ["Ga", 0.8326, 0.9985, 0.0539], ["Ga", 0.6673, 0.1669, 0.0563], ["Ga", 0.8337, 0.5004, 0.0562], ["Ga", 0.9979, 0.8351, 0.0546], ["Ga", 0.9986, 0.3333, 0.0554], ["N", 0.0, 0.5, 0.0686], ["N", 0.1667, 0.8333, 0.0686], ["N", 0.0, 0.0, 0.0686], ["N", 0.1667, 0.3333, 0.0686], ["N", 0.3333, 0.6667, 0.0686], ["N", 0.3333, 0.1667, 0.0686], ["N", 0.5, 0.5, 0.0686], ["N", 0.6667, 0.8333, 0.0686], ["N", 0.5, 0.0, 0.0686], ["N", 0.6667, 0.3333, 0.0686], ["N", 0.8333, 0.6667, 0.0686], ["N", 0.8333, 0.1667, 0.0686], ["Ga", 0.0, 0.5, 0.1101], ["Ga", 0.1667, 0.8333, 0.1101], ["Ga", 0.0, 0.0, 0.1101], ["Ga", 0.1667, 0.3333, 0.1101], ["Ga", 0.3333, 0.6667, 0.1101], ["Ga", 0.3333, 0.1667, 0.1101], ["Ga", 0.5, 0.5, 0.1101], ["Ga", 0.6667, 0.8333, 0.1101], ["Ga", 0.5, 0.0, 0.1101], ["Ga", 0.6667, 0.3333, 0.1101], ["Ga", 0.8333, 0.6667, 0.1101], ["Ga", 0.8333, 0.1667, 0.1101], ["N", 0.1667, 0.6667, 0.1237], ["N", 0.3333, 1.0, 0.1237], ["N", 0.1667, 0.1667, 0.1237], ["N", 0.3333, 0.5, 0.1237], ["N", 0.5, 0.8333, 0.1237], ["N", 0.5, 0.3333, 0.1237], ["N", 0.6667, 0.6667, 0.1237], ["N", 0.8333, 1.0, 0.1237], ["N", 0.6667, 0.1667, 0.1237], ["N", 0.8333, 0.5, 0.1237], ["N", 0.0, 0.8333, 0.1237], ["N", 1.0, 0.3333, 0.1237], ["Ga", 0.1667, 0.6667, 0.1652], ["Ga", 0.3333, 1.0, 0.1652], ["Ga", 0.1667, 0.1667, 0.1652], ["Ga", 0.3333, 0.5, 0.1652], ["Ga", 0.5, 0.8333, 0.1652], ["Ga", 0.5, 0.3333, 0.1652], ["Ga", 0.6667, 0.6667, 0.1652], ["Ga", 0.8333, 1.0, 0.1652], ["Ga", 0.6667, 0.1667, 0.1652], ["Ga", 0.8333, 0.5, 0.1652], ["Ga", 0.0, 0.8333, 0.1652], ["Ga", 1.0, 0.3333, 0.1652], ["N", 0.0, 0.5, 0.1787], ["N", 0.1667, 0.8333, 0.1787], ["N", 0.0, 0.0, 0.1787], ["N", 0.1667, 0.3333, 0.1787], ["N", 0.3333, 0.6667, 0.1787], ["N", 0.3333, 0.1667, 0.1787], ["N", 0.5, 0.5, 0.1787], ["N", 0.6667, 0.8333, 0.1787], ["N", 0.5, 0.0, 0.1787], ["N", 0.6667, 0.3333, 0.1787], ["N", 0.8333, 0.6667, 0.1787], ["N", 0.8333, 0.1667, 0.1787], ["Ga", 0.0, 0.5, 0.2202], ["Ga", 0.1667, 0.8333, 0.2202], ["Ga", 0.0, 0.0, 0.2202], ["Ga", 0.1667, 0.3333, 0.2202], ["Ga", 0.3333, 0.6667, 0.2202], ["Ga", 0.3333, 0.1667, 0.2202], ["Ga", 0.5, 0.5, 0.2202], ["Ga", 0.6667, 0.8333, 0.2202], ["Ga", 0.5, 0.0, 0.2202], ["Ga", 0.6667, 0.3333, 0.2202], ["Ga", 0.8333, 0.6667, 0.2202], ["Ga", 0.8333, 0.1667, 0.2202], ["N", 0.1667, 0.6667, 0.2338], ["N", 0.3333, 1.0, 0.2338], ["N", 0.1667, 0.1667, 0.2338], ["N", 0.3333, 0.5, 0.2338], ["N", 0.5, 0.8333, 0.2338], ["N", 0.5, 0.3333, 0.2338], ["N", 0.6667, 0.6667, 0.2338], ["N", 0.8333, 1.0, 0.2338], ["N", 0.6667, 0.1667, 0.2338], ["N", 0.8333, 0.5, 0.2338], ["N", 0.0, 0.8333, 0.2338], ["N", 1.0, 0.3333, 0.2338], ["H", 0.3333, 1.0, 0.2554], ["H", 0.1667, 0.1667, 0.2554], ["H", 0.3333, 0.5, 0.2554], ["H", 0.5, 0.8333, 0.2554], ["H", 0.6667, 0.6667, 0.2554], ["H", 0.6667, 0.1667, 0.2554], ["H", 0.8333, 0.5, 0.2554], ["H", 0.0, 0.8333, 0.2554], ["H", 1.0, 0.3333, 0.2554], ["N", 0.7581, 0.9879, 0.6813], ["N", 0.6391, 0.0326, 0.9126], ["Si", 0.1422, 0.2808, 0.7], ["Si", 0.6873, 0.8771, 0.8319], ["Si", 0.4825, 0.0503, 0.7547], ["N", 0.6306, 0.5174, 0.729], ["O", 0.4607, 0.8308, 0.6716], ["N", 0.4656, 0.8842, 0.7568], ["N", 0.8427, 0.5577, 0.9143], ["O", 0.1535, 0.3662, 0.6336], ["O", 0.5069, 0.9784, 0.8116], ["N", 0.9234, 0.8554, 0.6886], ["Si", 0.3383, 0.5355, 0.7385], ["O", 0.3454, 0.0248, 0.7728], ["N", 0.0304, 0.1142, 0.7105], ["O", 0.5473, 0.9928, 0.6324], ["N", 0.1572, 0.9786, 0.7356], ["O", 0.9422, 0.9805, 0.8944], ["N", 0.7183, 0.8171, 0.731], ["N", 0.4555, 0.0967, 0.7211], ["O", 0.0761, 0.658, 0.842], ["O", 0.089, 0.0093, 0.6333], ["N", 0.8403, 0.5565, 0.7976], ["O", 0.0875, 0.0133, 0.8459], ["O", 0.7549, 0.0396, 0.8223], ["Si", 0.3779, 0.8546, 0.644], ["Si", 0.2269, 0.0193, 0.6483], ["O", 0.4057, 0.4066, 0.9718], ["O", 0.8495, 0.1853, 0.8648], ["O", 0.2845, 0.8297, 0.7129], ["Si", 0.9658, 0.6919, 0.7773], ["O", 0.1188, 0.7049, 0.8987], ["Si", 0.7769, 0.2601, 0.7441], ["N", 0.2113, 0.0113, 0.6845], ["N", 0.5783, 0.5266, 0.818], ["O", 0.4282, 0.6741, 0.7172], ["Si", 0.7378, 0.4498, 0.8877], ["N", 0.7405, 0.298, 0.8958], ["Si", 0.4714, 0.7096, 0.6513], ["N", 0.4755, 0.1781, 0.9172], ["O", 0.8766, 0.6652, 0.6346], ["Si", 0.5812, 0.2216, 0.6993], ["Si", 0.2319, 0.1203, 0.8289], ["N", 0.9127, 0.3861, 0.7619], ["Si", 0.812, 0.5064, 0.9494], ["O", 0.9421, 0.4958, 0.9616], ["O", 0.3663, 0.1691, 0.9607], ["O", 0.8181, 0.1528, 0.7294], ["Si", 0.5013, 0.7157, 0.9375], ["O", 0.6337, 0.1488, 0.6756], ["Si", 0.0678, 0.9838, 0.7053], ["N", 0.1316, 0.3348, 0.9615], ["O", 0.7787, 0.6159, 0.9646], ["Si", 0.9792, 0.7171, 0.905], ["N", 0.3468, 0.7037, 0.6291], ["Si", 0.5488, 0.9161, 0.8869], ["N", 0.5861, 0.7842, 0.8028], ["Si", 0.0718, 0.5504, 0.7587], ["N", 0.3557, 0.6087, 0.956], ["Si", 0.5853, 0.1455, 0.8979], ["N", 0.8246, 0.5464, 0.6803], ["Si", 0.301, 0.4294, 0.9512], ["N", 0.6801, 0.6682, 0.6773], ["Si", 0.9792, 0.323, 0.6495], ["N", 0.0844, 0.5462, 0.796], ["Si", 0.5096, 0.3147, 0.6468], ["O", 0.8153, 0.8556, 0.8427], ["O", 0.6345, 0.2014, 0.8355], ["N", 0.5722, 0.8272, 0.8601], ["O", 0.6609, 0.3429, 0.9604], ["N", 0.9631, 0.4617, 0.637], ["Si", 0.336, 0.2021, 0.925], ["O", 0.6393, 0.1687, 0.7648], ["Si", 0.7732, 0.1828, 0.8354], ["Si", 0.8851, 0.1268, 0.7013], ["O", 0.7177, 0.3146, 0.7187], ["N", 0.9941, 0.0494, 0.9527], ["O", 0.5605, 0.6251, 0.9215], ["Si", 0.355, 0.7602, 0.7322], ["Si", 0.5225, 0.1853, 0.9516], ["O", 0.0489, 0.8511, 0.7877], ["Si", 0.3033, 0.4098, 0.6515], ["N", 0.022, 0.6631, 0.748], ["O", 0.2463, 0.3819, 0.7248], ["Si", 0.5049, 0.605, 0.7977], ["N", 0.5346, 0.0498, 0.9632], ["Si", 0.9803, 0.2006, 0.9472], ["O", 0.4343, 0.4166, 0.6325], ["Si", 0.6893, 0.0619, 0.6568], ["Si", 0.7525, 0.8315, 0.6963], ["Si", 0.8309, 0.4918, 0.6468], ["O", 0.95, 0.7725, 0.8754], ["O", 0.3583, 0.5218, 0.8158], ["N", 0.2427, 0.8787, 0.6368], ["N", 0.5429, 0.3389, 0.6823], ["Si", 0.7299, 0.5333, 0.8252], ["O", 0.3196, 0.7433, 0.8029], ["Si", 0.6615, 0.5115, 0.6952], ["Si", 0.1934, 0.6414, 0.8227], ["N", 0.0018, 0.2939, 0.6845], ["Si", 0.4115, 0.4401, 0.8386], ["N", 0.6247, 0.8549, 0.9559], ["O", 0.1923, 0.0774, 0.9139], ["O", 0.0142, 0.4491, 0.8807], ["Si", 0.4754, 0.847, 0.7921], ["N", 0.7745, 0.4973, 0.8545], ["O", 0.442, 0.757, 0.9038], ["O", 0.0094, 0.8304, 0.9297], ["Si", 0.6645, 0.0241, 0.9485], ["O", 0.9669, 0.244, 0.9145], ["N", 0.3159, 0.2757, 0.8426], ["Si", 0.4837, 0.4843, 0.9018], ["O", 0.6158, 0.7697, 0.6335], ["N", 0.6707, 0.382, 0.6314], ["N", 0.2303, 0.5982, 0.746], ["Si", 0.4235, 0.6724, 0.8696], ["Si", 0.9104, 0.4386, 0.7963], ["N", 0.2673, 0.6362, 0.8565], ["O", 0.5832, 0.4231, 0.8952], ["O", 0.1895, 0.1077, 0.7945], ["Si", 0.4801, 0.0594, 0.8372], ["Si", 0.621, 0.6522, 0.7396], ["N", 0.8359, 0.1725, 0.6364], ["O", 0.8779, 0.3188, 0.8183], ["Si", 0.8959, 0.2948, 0.891], ["N", 0.3427, 0.3605, 0.9206], ["N", 0.4741, 0.5799, 0.7624], ["N", 0.3765, 0.162, 0.6351], ["Si", 0.0278, 0.9845, 0.9235], ["O", 0.2492, 0.2906, 0.6751], ["O", 0.3344, 0.051, 0.8318], ["Si", 0.1829, 0.9934, 0.7719], ["Si", 0.2842, 0.9786, 0.7132], ["O", 0.385, 0.5579, 0.667], ["N", 0.4925, 0.0197, 0.872], ["Si", 0.8485, 0.7064, 0.6689], ["Si", 0.9514, 0.9115, 0.8639], ["N", 0.4443, 0.533, 0.8705], ["Si", 0.1157, 0.6109, 0.8722], ["N", 0.8201, 0.156, 0.9614]]}, "structure_after_r2scan": {"lattice_angstrom": [[9.567, 5.524, 0.0], [-9.567, 5.524, 0.0], [0.0, 0.0, 47.177]], "sites_fractional": [["Ga", 0.0023, 0.4978, 0.5964], ["Ga", 0.1795, 0.8342, 0.5975], ["Ga", 0.0164, 0.0013, 0.5974], ["Ga", 0.1678, 0.3351, 0.592], ["Ga", 0.3371, 0.67, 0.5917], ["Ga", 0.3436, 0.1659, 0.5952], ["Ga", 0.5008, 0.4935, 0.5929], ["Ga", 0.663, 0.8252, 0.5959], ["Ga", 0.5116, 0.0042, 0.5921], ["Ga", 0.6733, 0.3384, 0.5932], ["Ga", 0.8429, 0.6696, 0.5941], ["Ga", 0.8349, 0.1641, 0.5964], ["N", 0.165, 0.6642, 0.5812], ["N", 0.3409, 0.9996, 0.5804], ["N", 0.1753, 0.1709, 0.5818], ["N", 0.3376, 0.5004, 0.5806], ["N", 0.5086, 0.8369, 0.5789], ["N", 0.5034, 0.3317, 0.5795], ["N", 0.6706, 0.6618, 0.582], ["N", 0.8393, 0.9946, 0.5844], ["N", 0.6749, 0.1715, 0.5806], ["N", 0.8418, 0.5042, 0.5804], ["N", 0.0107, 0.8347, 0.5821], ["N", 0.0001, 0.3309, 0.581], ["Ga", 0.1649, 0.6667, 0.5401], ["Ga", 0.3337, 0.9995, 0.5396], ["Ga", 0.1677, 0.1666, 0.5401], ["Ga", 0.3339, 0.5002, 0.5391], ["Ga", 0.5017, 0.8343, 0.5387], ["Ga", 0.4999, 0.3323, 0.539], ["Ga", 0.6676, 0.6664, 0.5399], ["Ga", 0.8344, 0.999, 0.5413], ["Ga", 0.6679, 0.1674, 0.5394], ["Ga", 0.835, 0.5009, 0.5396], ["Ga", 0.0023, 0.834, 0.5405], ["Ga", 0.999, 0.3333, 0.5398], ["N", 0.0, 0.5, 0.5261], ["N", 0.1667, 0.8333, 0.5261], ["N", 0.0, 0.0, 0.5261], ["N", 0.1667, 0.3333, 0.5261], ["N", 0.3333, 0.6667, 0.5261], ["N", 0.3333, 0.1667, 0.5261], ["N", 0.5, 0.5, 0.5261], ["N", 0.6667, 0.8333, 0.5261], ["N", 0.5, 0.0, 0.5261], ["N", 0.6667, 0.3333, 0.5261], ["N", 0.8333, 0.6667, 0.5261], ["N", 0.8333, 0.1667, 0.5261], ["Ga", 0.0, 0.5, 0.4846], ["Ga", 0.1667, 0.8333, 0.4846], ["Ga", 0.0, 0.0, 0.4846], ["Ga", 0.1667, 0.3333, 0.4846], ["Ga", 0.3333, 0.6667, 0.4846], ["Ga", 0.3333, 0.1667, 0.4846], ["Ga", 0.5, 0.5, 0.4846], ["Ga", 0.6667, 0.8333, 0.4846], ["Ga", 0.5, 0.0, 0.4846], ["Ga", 0.6667, 0.3333, 0.4846], ["Ga", 0.8333, 0.6667, 0.4846], ["Ga", 0.8333, 0.1667, 0.4846], ["N", 0.1667, 0.6667, 0.4711], ["N", 0.3333, 1.0, 0.4711], ["N", 0.1667, 0.1667, 0.4711], ["N", 0.3333, 0.5, 0.4711], ["N", 0.5, 0.8333, 0.4711], ["N", 0.5, 0.3333, 0.4711], ["N", 0.6667, 0.6667, 0.4711], ["N", 0.8333, 1.0, 0.4711], ["N", 0.6667, 0.1667, 0.4711], ["N", 0.8333, 0.5, 0.4711], ["N", 0.0, 0.8333, 0.4711], ["N", 1.0, 0.3333, 0.4711], ["Ga", 0.1667, 0.6667, 0.4296], ["Ga", 0.3333, 1.0, 0.4296], ["Ga", 0.1667, 0.1667, 0.4296], ["Ga", 0.3333, 0.5, 0.4296], ["Ga", 0.5, 0.8333, 0.4296], ["Ga", 0.5, 0.3333, 0.4296], ["Ga", 0.6667, 0.6667, 0.4296], ["Ga", 0.8333, 1.0, 0.4296], ["Ga", 0.6667, 0.1667, 0.4296], ["Ga", 0.8333, 0.5, 0.4296], ["Ga", 0.0, 0.8333, 0.4296], ["Ga", 1.0, 0.3333, 0.4296], ["N", 0.0, 0.5, 0.416], ["N", 0.1667, 0.8333, 0.416], ["N", 0.0, 0.0, 0.416], ["N", 0.1667, 0.3333, 0.416], ["N", 0.3333, 0.6667, 0.416], ["N", 0.3333, 0.1667, 0.416], ["N", 0.5, 0.5, 0.416], ["N", 0.6667, 0.8333, 0.416], ["N", 0.5, 0.0, 0.416], ["N", 0.6667, 0.3333, 0.416], ["N", 0.8333, 0.6667, 0.416], ["N", 0.8333, 0.1667, 0.416], ["Ga", 0.0, 0.5, 0.3745], ["Ga", 0.1667, 0.8333, 0.3745], ["Ga", 0.0, 0.0, 0.3745], ["Ga", 0.1667, 0.3333, 0.3745], ["Ga", 0.3333, 0.6667, 0.3745], ["Ga", 0.3333, 0.1667, 0.3745], ["Ga", 0.5, 0.5, 0.3745], ["Ga", 0.6667, 0.8333, 0.3745], ["Ga", 0.5, 0.0, 0.3745], ["Ga", 0.6667, 0.3333, 0.3745], ["Ga", 0.8333, 0.6667, 0.3745], ["Ga", 0.8333, 0.1667, 0.3745], ["N", 0.1667, 0.6667, 0.361], ["N", 0.3333, 1.0, 0.361], ["N", 0.1667, 0.1667, 0.361], ["N", 0.3333, 0.5, 0.361], ["N", 0.5, 0.8333, 0.361], ["N", 0.5, 0.3333, 0.361], ["N", 0.6667, 0.6667, 0.361], ["N", 0.8333, 1.0, 0.361], ["N", 0.6667, 0.1667, 0.361], ["N", 0.8333, 0.5, 0.361], ["N", 0.0, 0.8333, 0.361], ["N", 1.0, 0.3333, 0.361], ["H", 0.3333, 1.0, 0.3393], ["H", 0.1667, 0.1667, 0.3393], ["H", 0.3333, 0.5, 0.3393], ["H", 0.5, 0.8333, 0.3393], ["H", 0.6667, 0.6667, 0.3393], ["H", 0.6667, 0.1667, 0.3393], ["H", 0.8333, 0.5, 0.3393], ["H", 0.0, 0.8333, 0.3393], ["H", 1.0, 0.3333, 0.3393], ["Ga", 0.9898, 0.4971, 0.9991], ["Ga", 0.1623, 0.8342, 0.0049], ["Ga", 0.9931, 0.0067, 0.9934], ["Ga", 0.1566, 0.3341, 0.001], ["Ga", 0.3333, 0.6583, 0.9955], ["Ga", 0.3314, 0.1809, 0.9998], ["Ga", 0.4894, 0.4965, 0.0037], ["Ga", 0.6575, 0.8354, 0.9963], ["Ga", 0.4967, 0.0025, 0.0013], ["Ga", 0.6676, 0.337, 0.0036], ["Ga", 0.8219, 0.6639, 0.0009], ["Ga", 0.8259, 0.167, 0.0008], ["N", 0.1651, 0.6657, 0.0105], ["N", 0.3276, 0.0047, 0.013], ["N", 0.159, 0.1645, 0.0125], ["N", 0.3219, 0.5002, 0.016], ["N", 0.4903, 0.8306, 0.0125], ["N", 0.5007, 0.3326, 0.0158], ["N", 0.6568, 0.6699, 0.0129], ["N", 0.828, 0.996, 0.0124], ["N", 0.6636, 0.1692, 0.0158], ["N", 0.8306, 0.5035, 0.0157], ["N", 0.9941, 0.8373, 0.0106], ["N", 0.9908, 0.3345, 0.0145], ["Ga", 0.1676, 0.6645, 0.0542], ["Ga", 0.3343, 0.0021, 0.0552], ["Ga", 0.165, 0.1658, 0.0541], ["Ga", 0.331, 0.5003, 0.0558], ["Ga", 0.4987, 0.8316, 0.054], ["Ga", 0.5001, 0.3327, 0.0562], ["Ga", 0.665, 0.6682, 0.0546], ["Ga", 0.8326, 0.9985, 0.0537], ["Ga", 0.6674, 0.1672, 0.056], ["Ga", 0.8334, 0.5001, 0.056], ["Ga", 0.9979, 0.8352, 0.0544], ["Ga", 0.9986, 0.3333, 0.0551], ["N", 0.0, 0.5, 0.0686], ["N", 0.1667, 0.8333, 0.0686], ["N", 0.0, 0.0, 0.0686], ["N", 0.1667, 0.3333, 0.0686], ["N", 0.3333, 0.6667, 0.0686], ["N", 0.3333, 0.1667, 0.0686], ["N", 0.5, 0.5, 0.0686], ["N", 0.6667, 0.8333, 0.0686], ["N", 0.5, 0.0, 0.0686], ["N", 0.6667, 0.3333, 0.0686], ["N", 0.8333, 0.6667, 0.0686], ["N", 0.8333, 0.1667, 0.0686], ["Ga", 0.0, 0.5, 0.1101], ["Ga", 0.1667, 0.8333, 0.1101], ["Ga", 0.0, 0.0, 0.1101], ["Ga", 0.1667, 0.3333, 0.1101], ["Ga", 0.3333, 0.6667, 0.1101], ["Ga", 0.3333, 0.1667, 0.1101], ["Ga", 0.5, 0.5, 0.1101], ["Ga", 0.6667, 0.8333, 0.1101], ["Ga", 0.5, 0.0, 0.1101], ["Ga", 0.6667, 0.3333, 0.1101], ["Ga", 0.8333, 0.6667, 0.1101], ["Ga", 0.8333, 0.1667, 0.1101], ["N", 0.1667, 0.6667, 0.1237], ["N", 0.3333, 1.0, 0.1237], ["N", 0.1667, 0.1667, 0.1237], ["N", 0.3333, 0.5, 0.1237], ["N", 0.5, 0.8333, 0.1237], ["N", 0.5, 0.3333, 0.1237], ["N", 0.6667, 0.6667, 0.1237], ["N", 0.8333, 1.0, 0.1237], ["N", 0.6667, 0.1667, 0.1237], ["N", 0.8333, 0.5, 0.1237], ["N", 0.0, 0.8333, 0.1237], ["N", 1.0, 0.3333, 0.1237], ["Ga", 0.1667, 0.6667, 0.1652], ["Ga", 0.3333, 1.0, 0.1652], ["Ga", 0.1667, 0.1667, 0.1652], ["Ga", 0.3333, 0.5, 0.1652], ["Ga", 0.5, 0.8333, 0.1652], ["Ga", 0.5, 0.3333, 0.1652], ["Ga", 0.6667, 0.6667, 0.1652], ["Ga", 0.8333, 1.0, 0.1652], ["Ga", 0.6667, 0.1667, 0.1652], ["Ga", 0.8333, 0.5, 0.1652], ["Ga", 0.0, 0.8333, 0.1652], ["Ga", 1.0, 0.3333, 0.1652], ["N", 0.0, 0.5, 0.1787], ["N", 0.1667, 0.8333, 0.1787], ["N", 0.0, 0.0, 0.1787], ["N", 0.1667, 0.3333, 0.1787], ["N", 0.3333, 0.6667, 0.1787], ["N", 0.3333, 0.1667, 0.1787], ["N", 0.5, 0.5, 0.1787], ["N", 0.6667, 0.8333, 0.1787], ["N", 0.5, 0.0, 0.1787], ["N", 0.6667, 0.3333, 0.1787], ["N", 0.8333, 0.6667, 0.1787], ["N", 0.8333, 0.1667, 0.1787], ["Ga", 0.0, 0.5, 0.2202], ["Ga", 0.1667, 0.8333, 0.2202], ["Ga", 0.0, 0.0, 0.2202], ["Ga", 0.1667, 0.3333, 0.2202], ["Ga", 0.3333, 0.6667, 0.2202], ["Ga", 0.3333, 0.1667, 0.2202], ["Ga", 0.5, 0.5, 0.2202], ["Ga", 0.6667, 0.8333, 0.2202], ["Ga", 0.5, 0.0, 0.2202], ["Ga", 0.6667, 0.3333, 0.2202], ["Ga", 0.8333, 0.6667, 0.2202], ["Ga", 0.8333, 0.1667, 0.2202], ["N", 0.1667, 0.6667, 0.2338], ["N", 0.3333, 1.0, 0.2338], ["N", 0.1667, 0.1667, 0.2338], ["N", 0.3333, 0.5, 0.2338], ["N", 0.5, 0.8333, 0.2338], ["N", 0.5, 0.3333, 0.2338], ["N", 0.6667, 0.6667, 0.2338], ["N", 0.8333, 1.0, 0.2338], ["N", 0.6667, 0.1667, 0.2338], ["N", 0.8333, 0.5, 0.2338], ["N", 0.0, 0.8333, 0.2338], ["N", 1.0, 0.3333, 0.2338], ["H", 0.3333, 1.0, 0.2554], ["H", 0.1667, 0.1667, 0.2554], ["H", 0.3333, 0.5, 0.2554], ["H", 0.5, 0.8333, 0.2554], ["H", 0.6667, 0.6667, 0.2554], ["H", 0.6667, 0.1667, 0.2554], ["H", 0.8333, 0.5, 0.2554], ["H", 0.0, 0.8333, 0.2554], ["H", 1.0, 0.3333, 0.2554], ["N", 0.7599, 0.9893, 0.6813], ["N", 0.6384, 0.0307, 0.9126], ["Si", 0.1431, 0.2796, 0.7001], ["Si", 0.6907, 0.8752, 0.8317], ["Si", 0.4836, 0.0482, 0.7548], ["N", 0.6298, 0.5177, 0.7293], ["O", 0.4658, 0.8288, 0.6716], ["N", 0.4675, 0.8824, 0.7565], ["N", 0.8483, 0.5594, 0.914], ["O", 0.1537, 0.3663, 0.6334], ["O", 0.5075, 0.9746, 0.8114], ["N", 0.9234, 0.8555, 0.6883], ["Si", 0.3395, 0.5341, 0.7386], ["O", 0.346, 0.0221, 0.7727], ["N", 0.0308, 0.1134, 0.7105], ["O", 0.5474, 0.9906, 0.6325], ["N", 0.1588, 0.9799, 0.7357], ["O", 0.9406, 0.9748, 0.8945], ["N", 0.7215, 0.8184, 0.7314], ["N", 0.4555, 0.0955, 0.7212], ["O", 0.0816, 0.6571, 0.8417], ["O", 0.0908, 0.0056, 0.6329], ["N", 0.8466, 0.5592, 0.7979], ["O", 0.0894, 0.0167, 0.846], ["O", 0.7567, 0.0372, 0.822], ["Si", 0.3803, 0.8506, 0.6443], ["Si", 0.2282, 0.0167, 0.6485], ["O", 0.3992, 0.4006, 0.9725], ["O", 0.8478, 0.1822, 0.8645], ["O", 0.2864, 0.8287, 0.7126], ["Si", 0.9707, 0.6948, 0.7775], ["O", 0.1249, 0.7027, 0.8987], ["Si", 0.7768, 0.2607, 0.7442], ["N", 0.2111, 0.0085, 0.6845], ["N", 0.5822, 0.5251, 0.818], ["O", 0.4297, 0.6722, 0.717], ["Si", 0.7416, 0.45, 0.8876], ["N", 0.7423, 0.2971, 0.8959], ["Si", 0.4756, 0.706, 0.6519], ["N", 0.4754, 0.1749, 0.9167], ["O", 0.8759, 0.6648, 0.6346], ["Si", 0.5802, 0.2213, 0.6997], ["Si", 0.2358, 0.1198, 0.8291], ["N", 0.9126, 0.3862, 0.7618], ["Si", 0.8142, 0.5075, 0.9487], ["O", 0.9421, 0.4956, 0.9619], ["O", 0.3661, 0.1668, 0.9602], ["O", 0.8184, 0.1543, 0.7291], ["Si", 0.5018, 0.715, 0.9371], ["O", 0.6315, 0.1485, 0.6755], ["Si", 0.0681, 0.9824, 0.7055], ["N", 0.1305, 0.3329, 0.961], ["O", 0.7784, 0.6143, 0.9644], ["Si", 0.9869, 0.7177, 0.9047], ["N", 0.3492, 0.6992, 0.6296], ["Si", 0.55, 0.9142, 0.8867], ["N", 0.5886, 0.7809, 0.803], ["Si", 0.0739, 0.5496, 0.7589], ["N", 0.3576, 0.6071, 0.9561], ["Si", 0.5868, 0.1441, 0.897], ["N", 0.8211, 0.5457, 0.6804], ["Si", 0.3007, 0.4271, 0.9507], ["N", 0.6784, 0.669, 0.6777], ["Si", 0.9791, 0.3235, 0.6498], ["N", 0.0881, 0.5391, 0.7961], ["Si", 0.5095, 0.3135, 0.6472], ["O", 0.818, 0.8524, 0.8427], ["O", 0.6331, 0.1982, 0.8352], ["N", 0.5771, 0.8263, 0.8603], ["O", 0.6611, 0.3421, 0.9602], ["N", 0.9633, 0.4624, 0.637], ["Si", 0.3376, 0.2013, 0.9241], ["O", 0.6398, 0.1675, 0.7649], ["Si", 0.7723, 0.1797, 0.8349], ["Si", 0.8861, 0.1271, 0.7015], ["O", 0.7171, 0.3152, 0.7187], ["N", 0.9935, 0.0464, 0.9526], ["O", 0.5626, 0.6237, 0.9221], ["Si", 0.3558, 0.7584, 0.7321], ["Si", 0.5224, 0.184, 0.951], ["O", 0.0507, 0.8542, 0.788], ["Si", 0.3027, 0.4079, 0.6516], ["N", 0.0309, 0.6675, 0.7488], ["O", 0.2493, 0.3806, 0.7244], ["Si", 0.5063, 0.6016, 0.7978], ["N", 0.535, 0.0495, 0.9631], ["Si", 0.9797, 0.198, 0.9466], ["O", 0.4332, 0.4145, 0.6323], ["Si", 0.6899, 0.0624, 0.6574], ["Si", 0.7534, 0.8326, 0.6968], ["Si", 0.8303, 0.492, 0.6472], ["O", 0.9611, 0.7754, 0.8751], ["O", 0.3604, 0.5159, 0.8161], ["N", 0.2463, 0.877, 0.6369], ["N", 0.5409, 0.3381, 0.6826], ["Si", 0.7349, 0.5339, 0.8253], ["O", 0.3228, 0.7384, 0.8025], ["Si", 0.6587, 0.511, 0.6956], ["Si", 0.1969, 0.6369, 0.8224], ["N", 0.0037, 0.2936, 0.6844], ["Si", 0.4179, 0.4374, 0.8386], ["N", 0.6239, 0.8539, 0.956], ["O", 0.1921, 0.0777, 0.9138], ["O", 0.0172, 0.4473, 0.8806], ["Si", 0.4781, 0.8437, 0.7918], ["N", 0.7793, 0.4991, 0.8547], ["O", 0.4452, 0.7551, 0.9039], ["O", 0.0159, 0.8298, 0.9298], ["Si", 0.6645, 0.0229, 0.9481], ["O", 0.9656, 0.2397, 0.914], ["N", 0.3253, 0.2733, 0.8436], ["Si", 0.4884, 0.4847, 0.9018], ["O", 0.6173, 0.7658, 0.633], ["N", 0.6703, 0.3827, 0.6315], ["N", 0.2309, 0.596, 0.7455], ["Si", 0.4285, 0.6704, 0.869], ["Si", 0.9132, 0.4376, 0.7964], ["N", 0.2717, 0.6337, 0.8565], ["O", 0.5884, 0.423, 0.8966], ["O", 0.1956, 0.1118, 0.7946], ["Si", 0.4792, 0.0551, 0.8367], ["Si", 0.6205, 0.6535, 0.7395], ["N", 0.8355, 0.1738, 0.6365], ["O", 0.8769, 0.3167, 0.8183], ["Si", 0.8969, 0.2933, 0.8903], ["N", 0.346, 0.3608, 0.9206], ["N", 0.4748, 0.5804, 0.7625], ["N", 0.3768, 0.1609, 0.6352], ["Si", 0.0282, 0.9812, 0.9233], ["O", 0.2471, 0.2869, 0.6747], ["O", 0.3314, 0.0427, 0.8316], ["Si", 0.1851, 0.9949, 0.7721], ["Si", 0.2844, 0.9767, 0.7135], ["O", 0.3859, 0.5543, 0.6674], ["N", 0.4932, 0.0164, 0.8717], ["Si", 0.8462, 0.7059, 0.6692], ["Si", 0.9547, 0.9106, 0.8637], ["N", 0.4509, 0.5323, 0.8705], ["Si", 0.12, 0.6089, 0.8719], ["N", 0.8204, 0.1542, 0.9612]]}, "definitions": "The barrier for holes is the channel's valence edge less the insulator's, and that for electrons is the insulator's conduction edge less the channel's. By our own rule, the glass's valence edge passes over one filled level for every 20 anions, which in oxides usually puts it 0.2 to 0.7 eV under the highest, and with nitrogen can put it further. Its conduction edge passes over up to as many empty levels that are spread over fewer than ten atoms.", "run_times": ["r²SCAN and HSE06 on the channel's crystal (4 atoms): 11 s on 16 vCPUs (Intel Xeon).", "melt, quench and vibrations of the glass with PET-MAD, 6 runs (125 atoms): 1,807 to 3,124 s each on 4 vCPUs (AMD EPYC).", "r²SCAN relaxation of the glass in the DFT code, 5 runs (125 atoms): 89 to 434 s each on 16 vCPUs (AMD EPYC).", "levels of the glass in the DFT code, once with HSE06 and twice with dielectric-dependent PBE0, 5 runs (125 atoms): 281 to 481 s each on 16 vCPUs (AMD EPYC, Intel Xeon).", "r²SCAN relaxation of the glass in the DFT code, with no result: 279 s on 16 vCPUs (AMD EPYC).", "melt and quench of the insulator on the channel with PET-MAD, 10 runs (308 atoms): 1,263 to 2,426 s each on 16 vCPUs (AMD EPYC).", "r²SCAN relaxation of the stack in the DFT code, 10 runs (398 atoms): 391 to 1,779 s each on 16 vCPUs (AMD EPYC, Intel Xeon)."]}